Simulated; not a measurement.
{"formula": "Tl2FeIrO6", "space_group": "R-3", "property": "band gap", "method": {"name": "HSE06, without phonons or spin–orbit coupling", "program": "dft", "known_error": "In our tests on 44 magnetic insulators of 3d metals, HSE06 missed the measured gap, mostly an edge of absorption, by 0.7 eV on average, and was usually too wide."}, "notes": ["Whether the gap is direct is judged in the zone of the magnetic cell, which is twice as large as the crystal's primitive cell and folds its bands.", "Spin–orbit coupling, which is left out, may narrow or close this gap.", "In our tests on 202 insulators with thallium, it took 0.15 eV off the gap in the median, and up to 1.0.", "HSE06 can hold up moments and open a false gap in a compound that is really a metal, as many with one d electron or a mixed valence are.", "HSE06 with spin–orbit coupling isn't set up here for magnets.", "The remaining notes are on the crystal's structure and ground state.", "r²SCAN+U can choose the wrong magnetic order, or give one to a crystal that really has none."], "caution": "The crystal's structure or ground state is in some doubt; see the notes after the results.", "structure": {"cell": {"a": 5.564, "c": 13.173}, "sites": [["Tl", "6c", 0, 0, 0.2443], ["Fe", "3a", 0, 0, 0], ["Ir", "3b", 0, 0, 0.5], ["O", "18f", 0.0018, 0.3979, 0.2489]], "relaxed_in": "r²SCAN+U (U = 2.5 eV on Fe)", "starting_structure": "a calculated one from the Alexandria database"}, "values": {"band_gap_eV": 0.12, "gap_type": "indirect", "least_direct_gap_eV": 0.37, "band_gap_with_spin_orbit_eV": null, "sizes_of_the_largest_moments_within_atomic_spheres_μB": {"Fe": 4.03}}, "ground_state": {"method": "r²SCAN+U", "program": "dft", "energy_above_hull_meV_per_atom": 120, "band_gap_eV": 0.0, "band_gap_with_spin_orbit_eV": 0.0, "magnetic_order": "antiferromagnetic"}, "notes_on_the_results": {"notes": ["The remaining notes are on the crystal's structure and ground state.", "The crystal comes out as a metal with its U, which suits insulators: a U favours moments, and an order of charges or orbitals that would open a gap can be missed.", "Spin–orbit coupling takes the ground state's density of states at the Fermi level from 0.18 to 0.22 per eV per atom."]}, "run_times": {"this_property": ["HSE06 single point with band energies, 3 runs (20 atoms, 64 k-points, bands at 3 k-points, spin-polarised): 1.9 to 5.1 min each on 16 vCPUs (Intel Xeon), summing to 9.3 min.", "PBEsol+U single point, 2 runs (20 atoms, 16 k-points, spin-polarised): 9 s each on 4 vCPUs (Intel Xeon).", "PBEsol+U search for the lowest filling of the orbitals (20 atoms, 16 k-points, spin-polarised, light settings): 19 s on 4 vCPUs (Intel Xeon).", "Together these used 2.5 vCPU-hours."]}}